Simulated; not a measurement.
{"property": "how strain changes a hop's barrier", "host": "θ-Al2O3", "formula": "Al2O3", "defect": "an interstitial vanadium", "symbol": "V_i", "method": "Plane-wave PAW DFT, in a supercell of 190 sites with one k-point away from Γ, Gaussian smearing of 0.01 eV and no symmetry, at 0 K and without vibrations, dispersion or spin–orbit coupling. The starts are the lowest form and the highest saddle of the lowest path for long-range travel that a search with elastic bands had found in r²SCAN, without strain and with an older build. r²SCAN relaxed the atoms to 0.005 eV/Å without strain, and to 0.01 at each strain of the series. The saddle, to twice those forces, came from a minimum-mode search that tested its curvature and order once but not its ends, and was mostly followed by relaxations across that mode and our own Newton steps along it. HSE06 and PBEsol each moved the atoms again, without strain. Each method has its own lattice and elastic constants, and its cutoff's middle is 570 eV in r²SCAN, 510 eV in HSE06 and 510 eV in PBEsol. Each relaxed cell was searched for lower electronic states, with an open shell's net spin held. A strained one starts from the unstrained structure and magnetic order, so another form may come lower under strain. Dipoles come from the stress less the perfect supercell's, averaged over the defect's own symmetry. Charged formation energies have Kumagai and Oba's correction, with r²SCAN's static permittivity and its slope in the strain. Their dipoles take the band edge's own slope, in place of the program's estimated offset. A barrier is a plain difference of energies.", "known_error": "This kind missed its check against measurements. The main methods missed five measured migration volumes, all small, by 93% of their mean size on average. Only one was in a host with a gap, germanium, where r²SCAN has the right sign but over twice the size. No saddle's anisotropy was checked. A migration volume can depend on the supercell's size, mostly in oxides and Ge. In r²SCAN a larger supercell changed 13 of 77 migration volumes by over 10% and 0.5 Å³, with a median of 19% among those. Ten of them were among the 32 in oxides, and two among the five in Ge.", "definitions": "Strain and stress are positive in tension. The conventional cell's a lies along x and its b in the plane of x and y, and tensors are listed as xx, yy, zz, yz, xz and xy. The elastic dipole is minus the formation energy's slope in the strain, with the atoms' chemical potentials fixed. The relaxation volume is that energy's slope in the pressure, where 1 Å³ is 6.24 meV/GPa. It's the crystal's change of volume at a fixed number of sites. An atom's listed neighbours are only its nearest, and may leave out bonds that are over about a tenth longer. A charged defect's values depend on where its electrons go, and have the Fermi level tied to the valence band's top unless they name the conduction band. Where a strain splits either edge, dipoles and slopes take its mean. The barrier is the saddle's energy over the lowest form's, which needn't lie beside it, and leaves out the defect's formation. The migration dipole is the saddle's less the mean over the lowest form's orientations, and a positive migration volume means that pressure raises the barrier. Under biaxial strain the crystal is a film on the named plane with a free face, and under uniaxial stress a bar along the named direction with free sides, both by linear elasticity.", "notes": ["In its lowest form the added V has taken a site of Al, and the lattice nearby has made room for the Al that it ousted.", "Another saddle on the path lay within 0.15 eV of this one, and could become the highest under strain.", "Another form lay within 0.15 eV of the lowest, and could fall below it under strain.", "This charge needn't be the stable one at a given Fermi level.", "Without strain, one such path runs only along one line, or any equivalent one, and the search found none as low that spreads further.", "All the methods share a supercell and k-point that needn't have the host's symmetry. Where an unpaired electron has nearly equal orbitals to choose from, that can pick one or turn the dipole.", "At a biaxial strain of -2% in r²SCAN, the lowest form may have changed its form, as an atom moved 0.50 Å and its energy is 26 meV lower than the stresses account for.", "At a biaxial strain of -1% in r²SCAN, the lowest form may have changed its form, as an atom moved 0.22 Å and its energy is 17 meV higher than the stresses account for.", "The series has no value for the saddle at a biaxial strain of -2%, since its run didn't finish."], "host_crystal": {"space_group": "C2/m", "a_b_c_Å": {"r²SCAN": [11.809, 2.91, 5.621], "HSE06": [11.802, 2.908, 5.615], "PBEsol": [11.814, 2.919, 5.635]}, "β_in_r²SCAN_degrees": 104.1, "volume_per_atom_Å3": {"r²SCAN": 9.37, "HSE06": 9.35, "PBEsol": 9.42}, "bulk_modulus_GPa": {"r²SCAN": 203, "HSE06": 203, "PBEsol": 190}, "elastic_constants_in_r²SCAN_GPa": {"C11": 298, "C12": 123, "C13": 147, "C15": -30, "C22": 428, "C23": 71, "C25": 16, "C33": 444, "C35": 17, "C44": 83, "C46": 23, "C55": 113, "C66": 133}, "band_gap_eV": {"r²SCAN": 5.57, "HSE06": 6.6, "PBEsol": 4.55}, "gap_under_pressure_meV_per_GPa": {"r²SCAN": 44.9, "HSE06": 45.4, "PBEsol": 44.9}}, "lowest_form": {"charge": 3, "net_spin_μB": 2, "structure_in_r²SCAN": {"point_group_within_0.04_Å": "1", "in_words": "One V has 6 O at 1.91 to 2.08 Å, and lies on a site of Al, which in the perfect crystal has 6 neighbours at a mean 1.93 Å. One Al lies between the sites, with 4 O at 1.71 to 1.79 Å and 1 Al at 2.40 Å. One Al lies between the sites, with 4 O at 1.75 to 1.85 Å and 1 Al at 2.43 Å. A site of Al, which in the perfect crystal has 4 neighbours at a mean 1.76 Å, is empty, with 3 O at 1.68 to 1.81 Å and 1 O at 1.98 Å from its middle. The host's other largest moves are Al by 0.53 Å and Al by 0.35 Å. The largest moments, in μB, are 1.78 on V.", "nearest_atoms_Å": ["Al -1.45 0.37 0.59", "Al 1.29 0.41 0.29", "V 0.05 -1.15 -1.90", "O -0.24 0.47 -0.62", "O -1.38 0.36 2.31", "O 1.10 -1.05 1.26", "O 1.13 1.83 1.30", "O -2.59 -0.99 0.42", "O -2.63 1.70 0.44", "O 3.13 0.39 0.52", "O -0.27 -2.56 -0.67", "O -1.85 -1.08 -2.48", "O 0.18 -2.64 -3.24", "O 1.98 -0.95 -1.33", "O 0.18 0.44 -3.19", "Al -3.37 0.37 2.04", "Al 3.15 0.40 -1.27"]}, "Bader_charges_and_volumes_in_r²SCAN": "V +1.94 e and 7.7 Å³; Al +2.56 e and 3.4 Å³; Al +2.58 e and 3.0 Å³; the perfect host's Al +2.59 e and 3.3 Å³; the perfect host's O -1.73 e and 13.4 Å³", "elastic_dipole_eV": {"r²SCAN": [24.1, 14.7, 27.5, 1.6, -0.4, 0.3], "HSE06": [24.1, 14.6, 27.3, 1.5, 0.1, 0.2], "PBEsol": [19.1, 11.4, 26.8, 1.5, -0.6, 0.3]}, "relaxation_volume_Å3": {"r²SCAN": 17.4, "HSE06": 17.4, "PBEsol": 15.7}, "relaxation_volume_with_the_Fermi_level_at_the_conduction_band_Å3": {"r²SCAN": 39.0, "HSE06": 39.2, "PBEsol": 37.3}}, "saddle": {"charge": 3, "net_spin_μB": 2, "structure_in_r²SCAN": {"point_group_within_0.04_Å": "1", "in_words": "One V lies between the sites, with 4 O at 1.80 to 1.99 Å, 1 O at 2.17 Å and 1 Al at 2.41 Å. One Al lies between the sites, with 5 O at 1.78 to 1.92 Å, 1 O at 2.09 Å and 1 Al at 2.46 Å. A site of Al, which in the perfect crystal has 4 neighbours at a mean 1.76 Å, is empty, with 3 O at 1.67 to 1.80 Å and 1 O at 1.97 Å from its middle. The host's other largest moves are Al by 0.81 Å and O by 0.33 Å. The largest moments, in μB, are 1.71 on V.", "nearest_atoms_Å": ["Al -1.20 -0.39 0.61", "V 1.08 0.65 -0.24", "O -0.83 1.11 -0.53", "O -0.92 -1.65 -0.61", "O 0.42 -0.24 1.40", "O 1.54 -0.27 -1.73", "O -2.95 -0.25 0.05", "O -1.76 -1.53 1.98", "O 2.90 1.14 0.21", "O -1.83 1.05 1.98", "O 1.35 2.43 -1.45", "Al -0.08 2.75 -0.36", "Al -3.35 -0.01 1.75", "O -5.10 1.03 1.34"]}, "Bader_charges_and_volumes_in_r²SCAN": "V +1.84 e and 8.0 Å³; Al +2.59 e and 2.9 Å³", "elastic_dipole_eV": {"r²SCAN": [12.8, 6.1, 24.5, -0.4, -3.5, -1.1], "HSE06": [13.9, 7.2, 21.8, -1.1, -1.9, -1.0], "PBEsol": [10.8, 6.1, 22.6, -0.7, -2.1, -1.2]}, "relaxation_volume_Å3": {"r²SCAN": 10.8, "HSE06": 11.0, "PBEsol": 10.2}, "relaxation_volume_with_the_Fermi_level_at_the_conduction_band_Å3": {"r²SCAN": 32.4, "HSE06": 32.8, "PBEsol": 31.8}}, "hop": {"largest_moves_between_its_ends": "V by (0.2, 1.1, 0.0) Å and Al by (0.7, -0.5, 0.3) Å", "barrier_eV": {"r²SCAN": 0.68, "HSE06": 0.7, "PBEsol": 0.43}, "migration_dipole_eV": {"r²SCAN": [-11.2, -8.5, -2.8, -0.4, -3.1, -1.1], "HSE06": [-10.0, -7.2, -5.4, -1.1, -2.0, -1.0], "PBEsol": [-8.3, -5.2, -4.1, -0.7, -1.5, -1.2]}, "migration_volume_Å3": {"r²SCAN": -6.5, "HSE06": -6.3, "PBEsol": -5.4}, "slopes_of_the_barrier": {"meV_per_%_of_biaxial_strain": {"(0 0 1)": {"r²SCAN": 189, "HSE06": 149, "PBEsol": 116}}, "meV_per_%_of_strain_under_uniaxial_stress": {"[1 0 0]": {"r²SCAN": 93, "HSE06": 72, "PBEsol": 63}}}, "classical_rates_with_an_assumed_prefactor_of_1e13_per_s": {"at_400_°C": {"log10_of_hops_per_s": {"r²SCAN": 7.9, "HSE06": 7.8, "PBEsol": 9.8}, "factor_at_1_GPa_of_pressure": {"r²SCAN": 2.0, "HSE06": 2.0, "PBEsol": 1.8}, "range_of_the_methods_in_decades": 2.0}}}, "agreement_of_the_methods": "Each of the defect's volumes and slopes has 3 methods. Of the 7 that aren't close to zero, they agree on every sign, and their range is a median 10% of the largest size.", "series_in_r²SCAN": {"hydrostatic_pressure": {"volume_change_%": [-1.5, 0.0, 1.5], "pressure_GPa": [3.14, 0.0, -2.97], "lowest_form": {"mean_distance_from_V_to_its_6_nearest_O_Å": [2.0, 2.008, 2.016]}, "saddle": {"mean_distance_from_V_to_its_4_nearest_O_Å": [1.919, 1.927, 1.934]}, "barrier_eV": [0.556, 0.676, 0.802]}, "biaxial_strain_on_(0 0 1)": {"strain_%": [-2.0, -1.0, 0.0, 1.0, 2.0], "stress_GPa": [-8.51, -4.3, 0.0, 4.27, 8.45], "volume_change_per_unit_strain": 1.5, "lowest_form": {"mean_distance_from_V_to_its_6_nearest_O_Å": [2.0, 2.004, 2.008, 2.016, 2.026]}, "saddle": {"mean_distance_from_V_to_its_4_nearest_O_Å": [null, 1.915, 1.927, 1.962, 1.971]}, "barrier_eV": [null, 0.499, 0.676, 0.856, 1.022]}, "uniaxial_stress_along_[1 0 0]": {"strain_%": [-1.0, 0.0, 1.0], "stress_GPa": [-2.09, 0.0, 2.14], "volume_change_per_unit_strain": 0.45, "lowest_form": {"mean_distance_from_V_to_its_6_nearest_O_Å": [2.007, 2.008, 2.009]}, "saddle": {"mean_distance_from_V_to_its_4_nearest_O_Å": [1.92, 1.927, 1.936]}, "barrier_eV": [0.59, 0.676, 0.773]}}, "run_times": ["r²SCAN relaxation and search for lower states of the perfect supercell, in the DFT code (190 atoms): 121 s on 8 vCPUs (AMD EPYC).", "r²SCAN relaxation and search for lower states, in the DFT code, 2 runs (191 atoms): 410 to 431 s each on 8 vCPUs (AMD EPYC 9755).", "r²SCAN relaxations and searches for lower states under strain of the perfect supercell, in the DFT code, 3 runs (190 atoms): 175 to 450 s each on 8 vCPUs (AMD EPYC).", "r²SCAN relaxations and searches for lower states under strain, in the DFT code (191 atoms): 2,755 s on 8 vCPUs (AMD EPYC 9755).", "r²SCAN saddle search and search for lower states, in the DFT code (191 atoms): 1,764 s on 8 vCPUs (AMD EPYC 9755).", "r²SCAN saddle searches and searches for lower states under strain, in the DFT code (191 atoms): 9,650 s on 8 vCPUs (AMD EPYC 9755).", "HSE06 relaxation and search for lower states of the perfect supercell, in the DFT code (190 atoms): 25 s on one H200.", "HSE06 relaxation and search for lower states, in the DFT code (191 atoms): 39 s on one H100.", "HSE06 saddle search and search for lower states, in the DFT code (191 atoms): 61 s on one H100.", "PBEsol relaxation and search for lower states of the perfect supercell, in the DFT code (190 atoms): 55 s on 8 vCPUs (AMD EPYC).", "PBEsol relaxation and search for lower states, in the DFT code (191 atoms): 201 s on 8 vCPUs (AMD EPYC 9755).", "PBEsol saddle search and search for lower states, in the DFT code (191 atoms): 375 s on 8 vCPUs (AMD EPYC 9755)."]}